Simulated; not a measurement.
{"formula": "Ti6Co5Ir", "space_group": "Immm", "property": "Mössbauer parameters", "of": {"nucleus": "193Ir"}, "method": {"name": "r²SCAN", "program": "dft", "known_error": "These runs use the DFT code's usual PAW data, as the ground state did."}, "notes": ["The hyperfine field rests on the calculated magnetic order, leaves out its orbital and dipolar parts, which can be as large, and isn't given as a value. It has hardly been tested at this nucleus, and may be several times off.", "Spin–orbit coupling is left out, which can move the gradients at and beside Ir. In our tests it moved some heavy elements' by next to nothing, and Bi's in Bi₂Se₃ by over half.", "The gradients are those of the magnetic state, whose order, uneven filling of the orbitals or slight distortion can give a site a gradient or an asymmetry that the structure's symmetry forbids.", "The remaining notes are on the crystal's structure and ground state.", "r²SCAN can give a metal moments that are too large, or that the real one lacks, and can choose the wrong order."], "structure": {"cell": {"a": 4.259, "b": 6.017, "c": 12.788}, "sites": [["Ti", "4g", 0, 0.2435, 0], ["Ti", "8l", 0, 0.2531, 0.3306], ["Co", "2b", 0, 0.5, 0.5], ["Co", "4i", 0, 0, 0.1659], ["Co", "4j", 0.5, 0, 0.3347], ["Ir", "2c", 0.5, 0.5, 0]], "relaxed_in": "r²SCAN", "starting_structure": "a calculated one from the Alexandria database"}, "values": {"sites": {"Ir": {"isomer_shift_mm_per_s": 2.33, "quadrupole_splitting_mm_per_s": -0.51, "Vzz_1e21_V_per_m2": -3.07, "asymmetry": 0.71, "Vzz_axis": "along c", "contact_hyperfine_field_T": null}}}, "ground_state": {"method": "r²SCAN", "program": "dft", "energy_above_hull_meV_per_atom": 0, "magnetic_order": "ferromagnetic"}, "notes_on_the_results": {"notes": ["The parameters are for atoms at rest. Velocities are for the γ ray of 73 keV. The splitting has the sign of eQVzz, for the ground level's tabulated quadrupole moment Q of +751 mb (Stone, IAEA, INDC(NDS)-0833, 2021).", "At Ir, a coarser mesh of k-points changes the quadrupole splitting by 0.03 mm/s.", "At Ir the calculation gives a contact hyperfine field of +101.1 T, counted as positive along the crystal's net spin moment.", "By Löwdin's projections in the DFT code, Ir's d orbitals hold 7.98 electrons, and dxy + dx²−y² − (dxz + dyz)/2 − dz² is −0.01, with z along the axis of Vzz. These counts move charge from anions to cations, so they compare only between sites with like neighbours, and to about 0.03 electron. A positive imbalance makes Vzz more positive, but uneven p orbitals, which aren't counted, often outweigh it.", "The isomer shift is against Ir metal, from the density at the nucleus by a straight line that is fitted to the measured shifts of 7 sites. So few sites make the known error itself unsure, and five of them are complex ions, which we calculated in salts of our own choice."]}, "run_times": {"this_property": ["r²SCAN single point with electric field gradients (12 atoms, 1,125 k-points, spin-polarised): 90 s on 16 vCPUs (Intel Xeon).", "r²SCAN single point with electric field gradients on a coarser k-mesh as a check (12 atoms, 540 k-points, spin-polarised): 2.0 min on 4 vCPUs (Intel Xeon).", "r²SCAN single point (12 atoms, 540 k-points, spin-polarised): 43 s on 16 vCPUs (AMD EPYC).", "Together these used 43 vCPU-minutes."]}}